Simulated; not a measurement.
{"formula": "BaCaMgAsP", "space_group": "Cmc2_1", "property": "point defect", "of": {"defect": "C on P's site"}, "method": {"name": "HSE06 supercell at one k-point, with the atoms held where r²SCAN+rVV10 left them after a search in PBEsol, and corrected for its size", "program": "VASP 6.6.1, with our DFT code for the band gap and the permittivities, and pydefect 0.10.1 for the correction"}, "notes": ["Charges from +1 to −1 were calculated, in a supercell of 50 atoms whose images lie 11.3 Å apart. There, at one mean-value k-point, away from Γ, VASP relaxed ten defect structures with PBEsol, and then, with r²SCAN+rVV10, the best at each charge that the defect held. A relaxation stops, often at its first step in the second functional, once it is predicted to gain under 4 meV more in the first or 8 meV in the second, and that gain is counted. One that runs out of steps may have up to 50 meV left. The size correction (after Kumagai and Oba) uses a static permittivity of 14.7 to 17.4 by axis.", "Only the nearest neighbours are listed, so longer bonds may be left out."], "caution": "The crystal's structure or ground state is in some doubt; see the notes after the results.", "structure": {"cell": {"a": 4.394, "b": 17.381, "c": 7.118}, "sites": [["Ba", "4a", 0, 0.2018, 0], ["Ca", "4a", 0, 0.0287, 0.309], ["Mg", "4a", 0, 0.4066, 0.1412], ["As", "4a", 0, 0.4443, 0.5171], ["P", "4a", 0, 0.1613, 0.5511]], "relaxed_in": "r²SCAN+rVV10", "starting_structure": "a calculated one from the Open Quantum Materials Database"}, "values": {"host_band_gap_eV": 1.31, "stable_charges": [0, -1], "transition_levels": [{"charges": "0/-1", "above_valence_band_eV": 0.66, "below_conduction_band_eV": 0.65}]}, "ground_state": {"method": "r²SCAN+rVV10", "program": "our DFT code", "energy_above_hull_meV_per_atom": 4, "magnetic_order": "none"}, "notes_on_the_results": {"notes": ["VASP then ran HSE06 on three of the defect's structures and on the perfect cell, with the atoms held. Those are the states that were stable in r²SCAN or might become so, and the hybrid hasn't tested any other charge. The valence-band top is the perfect cell's highest level, moved by r²SCAN's step from its k-point to the true top, and the gap of 1.3 eV is HSE06's by our DFT code.", "As the Fermi level rises through the gap, the defect's charge goes from 0 to −1. (0/−1) lies 0.66 eV above the valence-band top and 0.65 eV below the conduction-band bottom. No positive state was found to be stable in the gap.", "Counting from the valence-band top, the study from r²SCAN+rVV10's energies, in the same gap, has (0/−1) at 0.65 eV.", "At a charge of −1, it has 2 Mg at 2.26 Å, 1 Ca at 2.63 Å and 3 Ba at 2.97 to 3.11 Å, where P had 2 Mg at 2.57 Å, 1 Ca at 2.88 Å and 3 Ba at 3.26 Å. At a charge of 0, with one unpaired electron and 73% of the atoms' spin on one C, it has 2 Mg at 2.27 Å, 1 Ca at 2.66 Å and 3 Ba at 2.91 to 3.42 Å, where P had 2 Mg at 2.57 Å, 1 Ca at 2.88 Å and 3 Ba at 3.26 Å, and lies 0.4 Å off the site.", "The remaining notes are on the crystal's structure and ground state.", "At its size, the gap in r²SCAN+rVV10 is typically 20 to 40% too narrow, by our tests, and can be under half the real one."], "on_the_method": {"known_error": "Only two deep acceptors' levels were checked, which were 0.06 and 0.13 eV deeper than measured."}}, "run_times": {"this_property": ["Our DFT code, r²SCAN single point, 2 runs (10 atoms): 15 s (40 k-points) and 27 s (162 k-points) on 4 vCPUs (AMD EPYC).", "Our DFT code, r²SCAN single point with band energies, 2 runs (10 atoms, 40 k-points): 12 s (bands at 8 k-points) and 29 s (bands at 63 k-points) on 4 vCPUs (AMD EPYC).", "Our DFT code, HSE06 single point with band energies (10 atoms, 48 k-points, bands at 2 k-points): 2.2 min on 16 vCPUs (Intel Xeon).", "Our DFT code, r²SCAN single point with band energies (10 atoms, 80 k-points, bands at 4 k-points): 15 s on 4 vCPUs (Intel Xeon).", "Our DFT code, r²SCAN DFPT Γ-point phonons, permittivity and Born charges with their ground state (10 atoms, 120 k-points, further k-points of its own for the field's response): 2.9 min on 16 vCPUs (Intel Xeon).", "pydefect, finite-size charge corrections, 16 runs: 2 to 3 s each on 4 vCPUs, summing to 41 s.", "Its runs, timed or not, include those on the perfect crystal, and the semilocal search for the defect's structures."]}}